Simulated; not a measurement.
{"formula": "HgAl2GeI8", "space_group": "C2/m", "property": "Bader charges", "method": {"name": "r²SCAN+rVV10, with Bader's analysis of the density", "program": "our DFT code", "known_error": "In our tests on over 100 crystals, our DFT code's and VASP's mean charges of an element differed by 0.01 e in the median, and by about 0.3 e at most, in perchlorates, where our DFT code's match a calculation with all the electrons."}, "notes": ["Sites are numbered by element in the order of the structure's list, and are given only where an element's atoms differ by 0.05 e or more.", "A Bader charge is not an oxidation state: in a salt it's usually smaller, and in an alloy it also counts how the atoms share the space.", "Our own script averages the atoms' charges, and gives any maximum of the density on a bond between two like atoms of a non-metal or metalloid to those atoms.", "The values leave out spin–orbit coupling.", "The remaining notes are on the crystal's structure and ground state.", "The gap of a halide in r²SCAN+rVV10 is typically 25 to 35% too narrow, by our tests."], "caution": "The crystal's structure or ground state is in some doubt; see the notes after the results.", "structure": {"cell": {"a": 11.922, "b": 8.192, "c": 10.384, "beta": 103.66}, "sites": [["Hg", "2a", 0, 0, 0], ["Al", "4i", 0.4011, 0, 0.7073], ["Ge", "2c", 0, 0, 0.5], ["I", "4i", 0.2491, 0, 0.4858], ["I", "4i", 0.3186, 0, 0.9069], ["I", "8j", 0.0402, 0.2557, 0.715]], "relaxed_in": "r²SCAN+rVV10", "starting_structure": "a calculated one from the Alexandria database"}, "values": {"mean_charges_e": {"Hg": -0.03, "Al": 2.17, "Ge": 0.78, "I": -0.64}, "charges_of_unlike_sites_e": {"I1": -0.62, "I2": -0.71, "I3": -0.61}, "mean_basin_volumes_Å3": {"Hg": 46.5, "Al": 7.0, "Ge": 19.9, "I": 49.5}}, "ground_state": {"method": "r²SCAN+rVV10", "program": "our DFT code", "energy_above_hull_meV_per_atom": 91, "magnetic_order": "none"}, "notes_on_the_results": {"notes": ["The basins leave out 3% of the cell, where the density is under 0.001 electrons per bohr³.", "The remaining notes are on the crystal's structure and ground state.", "The crystal's relaxation moved far from the starting structure.", "The crystal's strongest bonds, judged by their lengths, formed layers before its relaxation, and now form a three-dimensional network."]}, "run_times": {"this_property": ["Our DFT code, r²SCAN+rVV10 single point with Bader charges (12 atoms, 75 k-points): 27 s on 16 vCPUs (Intel Xeon)."]}}